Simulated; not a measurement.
{"formula": "Rh3IrZn2", "space_group": "P4/mmm", "property": "plasma frequency and Fermi velocity", "method": {"name": "r²SCAN", "program": "The DFT code and BoltzTraP2 26.3.1", "known_error": "In our tests on 28 metals, its plasma frequencies missed the measured ones by 13% in the median and were mostly too high, most of all in the magnets Fe and FeSn, at 1.7 and 2.6 times the measured."}, "notes": ["BoltzTraP2 interpolated the bands from 546 irreducible k-points. The sums over the Fermi surface are at 300 K, without spin–orbit coupling. The plasma frequency is Drude's, unscreened. All electrons are taken to have one mean free path λ, which isn't calculated. Correlations that make electrons heavier are left out."], "structure": {"cell": {"a": 2.772, "c": 10.594}, "sites": [["Rh", "1a", 0, 0, 0], ["Rh", "2g", 0, 0, 0.3276], ["Ir", "1d", 0.5, 0.5, 0.5], ["Zn", "2h", 0.5, 0.5, 0.1602]], "relaxed_in": "r²SCAN", "starting_structure": "a calculated one from the Alexandria database"}, "values": {"plasma_frequency_eV": 5.46, "rms_fermi_velocity_1e5_m_per_s": 4.41, "resistivity_times_mean_free_path_1e-16_ohm_m2": 8.29, "lowest_plasma_frequency_eV": 4.15, "highest_plasma_frequency_eV": 6.01, "resistivity_times_mean_free_path_along_best_axis_1e-16_ohm_m2": 6.94, "resistivity_times_mean_free_path_along_worst_axis_1e-16_ohm_m2": 13.6}, "ground_state": {"method": "r²SCAN", "program": "dft", "energy_above_hull_meV_per_atom": 62, "magnetic_order": "none"}, "notes_on_the_results": {"notes": ["The plasma frequency is 6.01 eV in the ab plane and 4.15 along c, with a root mean square of 5.46. On their own k-mesh, these sums have 0.80 states per eV and atom at the Fermi level.", "The resistivity times λ is 6.94 × 10⁻¹⁶ Ω m² in the ab plane and 13.6 along c, with a harmonic mean of 8.29."]}, "run_times": {"this_property": ["r²SCAN single point with band energies, 4 runs (6 atoms, 588 k-points): from 15 s (bands at 98 k-points) to 31 s (bands at 320 k-points) on 4 vCPUs (AMD EPYC), summing to 90 s.", "r²SCAN single point with band energies (6 atoms, 588 k-points, bands at 546 k-points): 7 s on 16 vCPUs (AMD EPYC).", "BoltzTraP2, band interpolation and Boltzmann transport, 3 runs (6 atoms, 12 bands): from 9 s (98 irreducible k-points) to 16 s (546 irreducible k-points) on 4 vCPUs (AMD EPYC), summing to 35 s.", "Together these used 10 vCPU-minutes."]}}